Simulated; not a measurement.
{"property": "adsorption energy", "adsorbate": "SiMe3F", "adsorbate_name": "fluorotrimethylsilane", "adsorbate_formula": "C3H9FSi", "surface": "bare monoclinic ZrO₂(-111)", "series": ["Adsorption of trimethylsilyl compounds, Me3SiX, on bare monoclinic ZrO₂(-111), changing the group X", "Adsorption of SiMe3F on bare oxides, changing the oxide"], "definition": "The energy of the slab with one adsorbate, less those of the relaxed clean slab and the free adsorbate, so that a negative one means binding. It has no zero-point, thermal or spin–orbit term.", "method": "Plane-wave PAW DFT, with a dipole correction and Gaussian smearing of 0.01 eV, extrapolated to none. r²SCAN+rVV10 relaxed the slabs at a cutoff of 570 eV with the Γ point. rev-vdW-DF2, RPBE-D3, HSE06-D3 and ωB97M-V are self-consistent single points on those structures, at 510 eV (570 for ωB97M-V). D3 is the dftd3 library's, with zero damping for RPBE and Becke–Johnson damping for HSE06. The free adsorbate is in a box, at Γ, relaxed from a conformer that the learned potential OrbMol chose. The DFT code's cutoffs are the middle of a smooth edge, and its single points have its search for lower electronic states. The slab's runs have no spin, and that with the adsorbate was tested for a magnetic state.", "slab": "The slab was cut from the bulk crystal, with 3 trilayers, of which the lowest is held. Its back is bare and relaxed. Its cell has 72 O and 36 Zr, and one adsorbate on one side, which is 0.75 per nm².", "search": "The learned potential PET-MAD with D3 and another learned potential proposed poses from 240 starts and 48 further moves. DFT took a few steps in 13 trials, and went on to relax 6. The search was for the whole molecule, and didn't look for its reactions, whose products may lie much lower. Starts were put in contact, so a barrier may lie between the gas and a structure here.", "known_errors": "Against 25 measured energies of small molecules on bare MgO, TiO₂ and ZnO, r²SCAN+rVV10 passed our check. It missed them by 0.12 eV on average (20% of their mean), always binding too strongly, and changes between like cases by 0.08 eV (23%). The other methods' errors in the energies were 9% in rev-vdW-DF2, 17% in RPBE-D3, 24% in HSE06-D3 and 19% in ωB97M-V. None of those adsorbates had F or Si, so this case counts as unchecked. In 76 adsorptions of molecules on silicon and, less often, its oxide and nitride, mostly weak ones, the mean differences from our values corrected to CCSD(T) were 8% (0.05 eV) for r²SCAN+rVV10, 10% for rev-vdW-DF2, 12% for ωB97M-V, 15% for RPBE-D3 and 17% for HSE06-D3. In 70 random cases, two searches that were at least as thorough as this one differed by over 0.05 eV in five (by up to 1.2 eV, or about 50%), and in a sixth only one of them found a minimum with the molecule whole. So a lower structure is missed in a few per cent or more. In 25 cases, 1.3 to 2 times the area moved the energy by 0.02 eV on average (1%), and 0.19 at most. In 27 cases on nine crystalline faces, a slab half as thick again moved it by 0.01 eV on average (1%) and 0.08 at most, but on rutile TiO₂(110) the thickness moved it by up to 0.3 eV (12%).", "adsorption_energy_eV": {"r²SCAN+rVV10": -1.05, "rev-vdW-DF2": -0.86, "RPBE-D3": -0.8, "HSE06-D3": -1.14, "ωB97M-V": -1.12}, "agreement": "The 5 functionals agree on the sign. They span 0.34 eV, or 32% of r²SCAN+rVV10's value.", "lower_product_from_another_start": {"about": "So in r²SCAN+rVV10 the whole adsorbate is at best metastable. The barrier to this wasn't calculated and may be high, and other products may lie lower.", "binding": "It is split into C3H9Si (bonded to the surface's O) and F (bonded to the surface's Zr). Within the adsorbate 1 Si–F bond opened.", "energy_from_the_same_zero_eV": {"r²SCAN+rVV10": -2.1, "rev-vdW-DF2": -1.78, "RPBE-D3": -1.64, "HSE06-D3": -2.17, "ωB97M-V": -2.25}}, "log10_of_the_desorption_rate_per_s": {"about": "Only an estimate, which takes the binding energy for the barrier. Its prefactor of 1e16 per second is assumed, and could be off by two or three powers of ten. Each 0.1 eV of error in the energy is about another, and r²SCAN+rVV10 mostly binds too strongly, so the true rate is probably higher, and may lie outside the range. A reaction may come first.", "150 °C": {"r²SCAN+rVV10": 3, "range_over_the_functionals": [2, 6]}, "300 °C": {"r²SCAN+rVV10": 7, "range_over_the_functionals": [6, 9]}}, "in_r²SCAN+rVV10": {"geometry": {"about": "A bond here is a distance within 0.4 Å of the sum of two covalent radii, or 0.3 Å with H.", "binding": "Its F is bonded to 1 Zr of the surface.", "bonds_to_the_surface": {"adsorbate F (which had bonds to 1 Si) to surface Zr (which had bonds to 6 O)": {"ang": [2.34], "bond_index_ICOBI": [0.2]}}, "height_of_its_lowest_F_over_the_outermost_O_ang": 0.78, "its_most_changed_bonds_free_and_adsorbed_ang": {"Si–F": [[1.61, 1.663]], "Si–C": [[1.857, 1.846], [1.857, 1.847], [1.857, 1.852]]}, "largest_move_in_the_slab_but_for_H_ang": {"O": 0.29}, "shortest_distance_to_its_periodic_images_ang": 7.77}, "parts_of_the_energy_eV": {"straining_the_slab": 0.17, "straining_the_adsorbate": 0.09, "joining_the_two_in_those_shapes": -1.31}, "rVV10's_term_within_the_whole_eV": -0.41, "bader_charges_e": {"net_on_the_adsorbate's_atoms": 0.0, "at_its_closest_bonds_before_and_after": {"adsorbate F (which had bonds to 1 Si)": [-0.88, -0.89], "surface Zr (which had bonds to 6 O)": [2.65, 2.68]}}, "dipole_of_the_free_adsorbate_debye": 1.78, "shift_of_the_vacuum_level_on_adsorption_eV": -0.82, "other_relaxed_structures": [{"binding": "Its F is bonded to 1 Zr of the surface.", "closest_bonds": ["adsorbate F (which had bonds to 1 Si) to surface Zr (which had bonds to 6 O), 2.30 Å"], "energy_from_the_same_zero_eV": -0.97}], "structure": {"about": "In Å, from the slab's nearest atom, with z along the outward normal.", "cell_ang": [[11.97, 0.0, 0.0], [-4.981, 11.115, 0.0], [0.0, 0.0, 30.0]], "adsorbate": ["Si -0.70 0.86 3.62", "C -2.41 1.46 3.24", "H -2.35 2.35 2.61", "H -2.92 1.78 4.15", "H -3.03 0.68 2.80", "C -0.62 -0.90 4.17", "H -1.02 -1.57 3.40", "H 0.41 -1.21 4.37", "H -1.20 -1.06 5.08", "C 0.26 2.07 4.63", "H 1.30 1.76 4.75", "H -0.17 2.19 5.63", "H 0.25 3.04 4.14", "F 0.12 0.86 2.17"], "nearest_atoms_of_the_slab": ["Zr 0.00 0.00 0.00", "O -3.80 3.32 0.84", "O -4.39 -0.34 0.94", "O -1.07 4.22 1.39", "O -1.71 -3.10 1.40", "Zr -3.19 1.24 0.21", "O 1.96 -0.47 0.78", "O -1.22 1.84 -0.01", "O -1.93 -0.50 0.52", "O 1.22 1.56 -0.73", "O 1.93 3.39 0.95", "Zr 0.06 3.47 -0.06", "Zr 3.10 1.47 0.49", "Zr -2.56 5.20 0.48", "Zr -3.23 -2.21 0.48"]}}, "orbital_levels_from_the_vacuum_eV": {"about": "A thin slab's edges differ from a thick crystal's, and may be those of either face. An empty level within 1.2 eV of the vacuum is left out.", "r²SCAN+rVV10": {"clean_slab_over_the_whole_zone": {"highest_filled": -6.85, "lowest_empty": -2.74}, "free_adsorbate": {"highest_filled": -7.49}, "with_the_adsorbate_on_the_mesh": {"highest_filled": -6.06, "lowest_empty": -1.9, "shares_of_those_on_the_adsorbate": [0.0, 0.0]}}, "HSE06": {"clean_slab_over_the_whole_zone": {"highest_filled": -7.54, "lowest_empty": -2.34}, "free_adsorbate": {"highest_filled": -8.19}, "with_the_adsorbate_on_the_mesh": {"highest_filled": -6.75, "lowest_empty": -1.5, "shares_of_those_on_the_adsorbate": [0.0, 0.0]}}}, "runs_below": "They are those on the slab with its adsorbate, and any that ran out of memory. The references' had like inputs, and are left out with their warnings. The first steps were stopped after six on purpose, which the DFT code can call a failure.", "run_times": ["relaxations with a learned potential, and not DFT (122 atoms): 50 s on one shared H100.", "search for poses with the learned potential PET-MAD-S 1.6.0 and D3 (122 atoms): 1,105 s on 16 vCPUs (Intel Xeon).", "r²SCAN+rVV10 first steps from several poses in the DFT code, 4 runs (122 atoms): 348 to 702 s each on 8 vCPUs (AMD EPYC, Intel Xeon).", "r²SCAN+rVV10 relaxation, 6 runs (122 atoms): 100 to 797 s each on 8 vCPUs (AMD EPYC, Intel Xeon).", "run in the DFT code that needed more memory, 4 runs: 187 to 1,044 s each on 8 vCPUs (AMD EPYC, Intel Xeon).", "r²SCAN+rVV10 single point, 2 runs (122 atoms): 163 to 210 s each on 16 vCPUs (AMD EPYC).", "r²SCAN+rVV10 single point (122 atoms): 429 s on 8 vCPUs (Intel Xeon).", "rev-vdW-DF2 and RPBE single points, 2 runs (122 atoms): 59 to 84 s each on 8 vCPUs (Intel Xeon).", "HSE06 single point, 2 runs (122 atoms): 614 to 1,113 s each on 8 vCPUs (Intel Xeon).", "ωB97M-V single point, 2 runs (122 atoms): 1,711 to 1,724 s each on 16 vCPUs (AMD EPYC)."]}